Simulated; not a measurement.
{"formula": "LaPu2I6", "space_group": "C2/m", "property": "orbital make-up of the electronic states", "method": {"name": "r²SCAN+rVV10, with Löwdin's projections of the states", "program": "our DFT code", "known_error": "In our tests on 61 crystals, our DFT code and VASP agreed within 0.05 eV on a centre and 1 point on a share nine times in ten, but another choice of orbitals often changes a share by 10 to 60% of itself, and typically moves a centre by 0.1 eV, or by 0.3 for an early metal's d and 0.7 for a metal's p."}, "notes": ["Our DFT code projects the states on free atoms' orbitals, made orthogonal by Löwdin's method, and our own script averages over energy, so counts and shares are approximate.", "A shell's centre is the mean energy of the middle 80% of its filled states, over all its element's atoms, and its marks are the means around their 10% and 90% points. Its count includes its share of the bonds, so a formally empty shell has one too.", "Energies are from the Fermi level, and states are counted down to −12 eV, or −17 for La 5d, Pu 6d and I 5p. A shell may have gaps between its marks, so its centre is a mean and needn't be a level. Weight in a distant band can pull a mark far out, and the centre too.", "In reality the 5f states of Pu are much changed by spin–orbit coupling and by correlation, which are left out, so their figures are only a rough guide.", "Densities of states are of both spins, and are converged to about 5%, except beside narrow peaks and in dips. Those at the Fermi level are averaged over about 0.1 eV, so beside a steep edge they take in its tail.", "The rest of the states lies in shells that aren't named, such as most elements' outer s, or in no orbital, as between the atoms. Most metals' empty p shells aren't projected on, so their neighbours' counts and shares take in part of that weight.", "The d shells of La and Pu are wide enough to take in part of the neighbours' states, so their weight in the filled states and at the Fermi level can be too high.", "The f shell of La is empty in the free atom, so its count is mixed in from other states, and its weight in the filled states and at the Fermi level depends much on the projection.", "These states are calculated without spin–orbit coupling, which would split I 5p.", "The remaining notes are on the crystal's structure and ground state.", "A partly filled 5f shell has several states in r²SCAN, and a calculation can end in one that is up to 0.1 eV per atom above the lowest, with another gap and another ranking of the magnetic orders. In our tests, r²SCAN's volumes for metals with moments on plutonium ran from 6% too small to 10% too large.", "The ground state's moments on plutonium are the spins alone, without the orbital moments that spin–orbit coupling brings. The real moments on plutonium, and their order, may be quite different, and in many such metals they vanish.", "DFT can miss strong correlation in the 5f bands of plutonium, so the real states at the Fermi level may be quite different.", "Without a U, r²SCAN+rVV10 can turn an insulating oxide or halide with moments into a metal.", "r²SCAN+rVV10 can give a metal moments that are too large, or that the real one lacks, and can choose the wrong order."], "caution": "The crystal's structure or ground state is in some doubt; see the notes after the results.", "structure": {"cell": {"a": 16.849, "b": 4.172, "c": 10.533, "beta": 107.76}, "sites": [["La", "2a", 0, 0, 0], ["Pu", "4i", 0.3169, 0, 0.6396], ["I", "4i", 0.0309, 0, 0.3148], ["I", "4i", 0.3215, 0, 0.3426], ["I", "4i", 0.3491, 0, 0.9645]], "relaxed_in": "r²SCAN+rVV10", "starting_structure": "a calculated one from the Alexandria database"}, "values": {"filled_shells": {"La 5d": {"electrons_per_atom": 2.0, "centre_eV": null, "lower_mark_eV": null, "upper_mark_eV": -0.3}, "La 4f": {"electrons_per_atom": 0.2, "centre_eV": -3.0, "lower_mark_eV": -4.7, "upper_mark_eV": -0.2}, "Pu 6d": {"electrons_per_atom": 2.0, "centre_eV": null, "lower_mark_eV": null, "upper_mark_eV": -0.5}, "Pu 5f": {"electrons_per_atom": 5.6, "centre_eV": -0.95, "lower_mark_eV": -1.7, "upper_mark_eV": -0.3}, "I 5p": {"electrons_per_atom": 5.1, "centre_eV": -4.23, "lower_mark_eV": -5.3, "upper_mark_eV": -3.4}}, "states_at_the_fermi_level_per_eV_per_atom": 0.64, "mean_states_per_eV_per_atom_in_ranges_from_the_fermi_level": {"−1.5 to 0 eV": 0.96, "−0.3 to 0 eV": 0.66, "0 to 0.3 eV": 0.92, "0 to 1.5 eV": 1.61}, "shares_at_the_fermi_level_percent": {"Pu 5f": 67, "La 5d": 15, "Pu 6d": 10, "I 5p": 4, "La 4f": 3, "the rest": 2}, "states_at_the_fermi_level_per_eV_per_atom_of_its_element": {"La 5d": 0.89, "La 4f": 0.16, "Pu 6d": 0.27, "Pu 5f": 1.93, "I 5p": 0.036}}, "ground_state": {"method": "r²SCAN+rVV10", "program": "our DFT code", "energy_above_hull_meV_per_atom": 46, "magnetic_order": "ferromagnetic", "kind_of_order_is_decided_in_this_method": false}, "notes_on_the_results": {"notes": ["Part of La 5d lies far down, among the s bands, which pull its lower mark down to −10.3 eV, and can pull its centre too, which comes out at −3.85 eV, so neither is given as a value.", "Part of Pu 6d lies far down, among the s bands, which pull its lower mark down to −13.5 eV, and can pull its centre too, which comes out at −4.42 eV, so neither is given as a value.", "Within 1.5 eV of the Fermi level the density of states, per eV and atom and averaged over about 0.1 eV, is highest (5.01) at +1.05 eV. It stays above half of that from +0.93 to +1.23 eV. Unaveraged, it is under 0.002, as in a gap or a very light band, from about −2.88 to −1.48 eV.", "The remaining notes are on the crystal's structure and ground state.", "The crystal's relaxation moved far from the starting structure.", "The magnetic order is undecided, since the lowest states are too close to rank with confidence."]}, "run_times": {"this_property": ["Our DFT code, r²SCAN+rVV10 single point with density of states, 2 runs (9 atoms, 1,792-point k-mesh for the density of states, spin-polarised): 4.0 min (1,014 k-points) and 7.3 min (324 k-points) on 16 vCPUs."]}}